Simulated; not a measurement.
{"material": "amorphous Si₀.₉B₀.₁O₁.₉₅ on SiGe", "family": "amorphous insulators on silicon, germanium and other cubic channels", "design": {"channel": "SiGe", "host": "Si", "guest": "B", "share": 0.1, "nitrogen": 0}, "what": "one periodic stack of amorphous Si₀.₉B₀.₁O₁.₉₅ and SiGe(001), with two interfaces", "formula": "B4Ge44O102Si84", "method": "A stack is periodic, with two abrupt interfaces on SiGe(001), and has no native oxide, interlayer, hydrogen or fixed charge. The insulator has just enough extra anions to take the electrons of the faces' cut bonds. The channel is an unstrained, ordered cell of eight atoms, and not a random alloy. The insulator was melted and quenched between the faces by the learned potential PET-MAD, with every mass set to 25 u, under restraints that keep the channel whole, its back bonds free of anions, the anions apart and the film unpolarised. Then r²SCAN relaxed it for up to about eight steps at one k-point, with the channel's inner planes held, and lined up the two sides by the potentials at their atoms. The insulator's edges are medians over 6 cells of the glass alone, which PET-MAD quenched and r²SCAN relaxed. They are from PBE0 with 1/ε∞ of exact exchange, in one snapshot of PET-MAD's zero-point and 300 K vibrations. The channel's edges are HSE06's at r²SCAN's lattice, with the valence edge raised as spin–orbit coupling raises r²SCAN's. The code is our DFT code, but for the channel's lattice and spin–orbit shift and the glass's ε∞, which are VASP's.", "check_against_measurements": {"summary": "This method failed its check, against internal photoemission from one group on 12 channels and photoemission from seven groups on silicon. Between channels, a change in the insulator's conduction edge over the channel's valence edge was 0.68 eV off (root mean square), where 0.5 was allowed and predicting no change gives 0.70. A change of insulator was 0.69 eV off for electrons, against 0.64, and 0.87 for holes, against 0.92. Without silica, both were about twice as far off as predicting no change. Against internal photoemission, the conduction edges of insulators other than silica lay 0.5 eV too low on silicon, on average, and 0.5 eV too high on germanium. Barriers for holes were 0.7 eV too high on average, and Al₂O₃'s and HfO₂'s on silicon 0.9 to 2.3 eV too high. Nine of the alloy channels weren't compared, SiGe among them. The channel's gap, which the barrier for electrons subtracts, is unchecked, as are the density, the permittivity and the bonds.", "properties": {}}, "caveats": ["The potential feels no long-range field, and it sets where the ions near the interface end up, and so the interface's dipole. Melting eight pairs again in r²SCAN moved their mean barriers by up to 0.7 eV, and the standard errors leave that out.", "A stack has a gap if r²SCAN gives it over 0.3 eV at its one k-point. The others are averaged in, and the mean is unsound if they are the majority.", "By our own rule, a cell is partly crystallised if its cations' strongest Bragg peak is over half a perfect crystal's. Glassy ones have 0.15 to 0.4 of it, and some lie between.", "The hybrid's gaps of these glasses can miss those of real films by about 2 eV either way. Silica's is 9.9 eV against a measured 8.9 (Afanas'ev and Stesmans, 2000)."], "this_stack": {"electron_barrier_ev": 3.818, "hole_barrier_ev": 5.322, "r2scan_gap_at_one_k_point_ev": 1.103}, "mean_of_all_stacks": {"electron_barrier_ev": 3.906, "hole_barrier_ev": 5.233, "percent_with_a_gap": 70.0}, "partly_crystallised": false, "strongest_bragg_peak_of_the_cations": 0.18, "mean_atom_of_the_channel_faces": {"bonds_to_insulator_anions": 2.0, "bonds_to_insulator_cations": 0.0, "bonds_along_the_face": 0.0, "share_with_under_four_bonds": 0.0}, "largest_force_left_ev_angstrom": 0.062, "quench_ps": 13.8, "structure_from_learned_potential": {"lattice_angstrom": [[11.106, 0.0, 0.0], [0.0, 11.106, 0.0], [0.0, 0.0, 32.916]], "sites_fractional": [["Si", 0.0341, 0.0151, 0.4257], ["Ge", 0.2366, 0.2306, 0.4246], ["Si", 0.0249, 0.5188, 0.4363], ["Ge", 0.2294, 0.735, 0.4241], ["Si", 0.5314, 0.0095, 0.42], ["Ge", 0.7151, 0.2352, 0.4139], ["Si", 0.524, 0.526, 0.409], ["Ge", 0.7331, 0.7498, 0.4185], ["Si", 0.1175, 0.3788, 0.3865], ["Ge", 0.3812, 0.1194, 0.382], ["Si", 0.122, 0.8766, 0.3805], ["Ge", 0.3728, 0.6346, 0.3773], ["Si", 0.6199, 0.3785, 0.3703], ["Ge", 0.8865, 0.1247, 0.3841], ["Si", 0.6269, 0.8825, 0.374], ["Ge", 0.8889, 0.6215, 0.3867], ["Si", 0.0036, 0.2536, 0.3403], ["Ge", 0.2494, 0.9995, 0.3385], ["Si", 0.0018, 0.7487, 0.3395], ["Ge", 0.2432, 0.4987, 0.3396], ["Si", 0.4955, 0.2459, 0.3358], ["Ge", 0.7579, 0.0083, 0.337], ["Si", 0.5019, 0.7543, 0.3359], ["Ge", 0.7589, 0.5069, 0.3375], ["Si", 0.1223, 0.125, 0.2952], ["Ge", 0.3778, 0.375, 0.2952], ["Si", 0.1223, 0.625, 0.2952], ["Ge", 0.3778, 0.875, 0.2952], ["Si", 0.6223, 0.125, 0.2952], ["Ge", 0.8778, 0.375, 0.2952], ["Si", 0.6223, 0.625, 0.2952], ["Ge", 0.8778, 0.875, 0.2952], ["Si", 0.0027, 0.0, 0.2531], ["Ge", 0.2472, 0.25, 0.2531], ["Si", 0.0027, 0.5, 0.2531], ["Ge", 0.2472, 0.75, 0.2531], ["Si", 0.5027, 0.0, 0.2531], ["Ge", 0.7472, 0.25, 0.2531], ["Si", 0.5027, 0.5, 0.2531], ["Ge", 0.7472, 0.75, 0.2531], ["Si", 0.1223, 0.375, 0.2109], ["Ge", 0.3778, 0.125, 0.2109], ["Si", 0.1223, 0.875, 0.2109], ["Ge", 0.3778, 0.625, 0.2109], ["Si", 0.6223, 0.375, 0.2109], ["Ge", 0.8778, 0.125, 0.2109], ["Si", 0.6223, 0.875, 0.2109], ["Ge", 0.8778, 0.625, 0.2109], ["Si", 0.0027, 0.25, 0.1687], ["Ge", 0.2472, 0.0, 0.1687], ["Si", 0.0027, 0.75, 0.1687], ["Ge", 0.2472, 0.5, 0.1687], ["Si", 0.5027, 0.25, 0.1687], ["Ge", 0.7472, 0.0, 0.1687], ["Si", 0.5027, 0.75, 0.1687], ["Ge", 0.7472, 0.5, 0.1687], ["Si", 0.1223, 0.125, 0.1265], ["Ge", 0.3778, 0.375, 0.1265], ["Si", 0.1223, 0.625, 0.1265], ["Ge", 0.3778, 0.875, 0.1265], ["Si", 0.6223, 0.125, 0.1265], ["Ge", 0.8778, 0.375, 0.1265], ["Si", 0.6223, 0.625, 0.1265], ["Ge", 0.8778, 0.875, 0.1265], ["Si", 0.0003, 0.0061, 0.0837], ["Ge", 0.2449, 0.2441, 0.0854], ["Si", 0.9989, 0.5062, 0.0851], ["Ge", 0.2467, 0.7473, 0.0845], ["Si", 0.4979, 0.0017, 0.083], ["Ge", 0.7502, 0.2482, 0.0814], ["Si", 0.5105, 0.5002, 0.0853], ["Ge", 0.745, 0.7463, 0.0838], ["Si", 0.1186, 0.3744, 0.0479], ["Ge", 0.3616, 0.1174, 0.0395], ["Si", 0.1102, 0.8691, 0.0447], ["Ge", 0.3905, 0.6281, 0.0454], ["Si", 0.6238, 0.3791, 0.0401], ["Ge", 0.8873, 0.1306, 0.0363], ["Si", 0.617, 0.8703, 0.0428], ["Ge", 0.8743, 0.623, 0.0402], ["Si", 0.0034, 0.2826, 0.9969], ["Ge", 0.2455, 0.9523, 0.9946], ["Si", 0.9638, 0.7795, 0.0026], ["Ge", 0.2725, 0.4781, 0.0127], ["Si", 0.4693, 0.2736, 0.0068], ["Ge", 0.7532, 0.9831, 0.0013], ["Si", 0.4812, 0.7659, 0.999], ["Ge", 0.7801, 0.4776, 0.9929], ["O", 0.0015, 0.7027, 0.8386], ["Si", 0.5002, 0.5797, 0.517], ["Si", 0.0519, 0.624, 0.8018], ["Si", 0.8616, 0.9141, 0.4907], ["O", 0.4539, 0.1706, 0.8532], ["O", 0.0681, 0.6472, 0.692], ["O", 0.5216, 0.7071, 0.956], ["Si", 0.2093, 0.4233, 0.786], ["Si", 0.6619, 0.3924, 0.4914], ["O", 0.8511, 0.0777, 0.7573], ["O", 0.0269, 0.2161, 0.7362], ["O", 0.2804, 0.0132, 0.7706], ["O", 0.5392, 0.3119, 0.4965], ["O", 0.4754, 0.7183, 0.5046], ["Si", 0.7521, 0.5824, 0.897], ["Si", 0.7415, 0.7284, 0.715], ["Si", 0.3336, 0.1896, 0.5917], ["O", 0.1817, 0.6806, 0.9069], ["O", 0.6741, 0.0098, 0.9545], ["B", 0.6312, 0.6197, 0.5848], ["O", 0.9509, 0.4339, 0.7113], ["O", 0.9684, 0.4689, 0.4792], ["Si", 0.8625, 0.432, 0.8218], ["O", 0.7443, 0.575, 0.5916], ["O", 0.9265, 0.5277, 0.6403], ["O", 0.7995, 0.4972, 0.8603], ["O", 0.8866, 0.8496, 0.5338], ["O", 0.6692, 0.0535, 0.8454], ["Si", 0.4383, 0.3994, 0.7418], ["Si", 0.0467, 0.2431, 0.8363], ["O", 0.0983, 0.2567, 0.9602], ["Si", 0.2348, 0.5532, 0.9243], ["O", 0.4027, 0.9338, 0.5276], ["Si", 0.1425, 0.1947, 0.6438], ["O", 0.0126, 0.854, 0.8957], ["Si", 0.5396, 0.6152, 0.7706], ["Si", 0.363, 0.1151, 0.8869], ["O", 0.1936, 0.2237, 0.598], ["O", 0.5841, 0.5133, 0.8028], ["O", 0.2835, 0.8074, 0.4692], ["O", 0.2646, 0.0407, 0.8596], ["O", 0.3672, 0.0445, 0.5995], ["O", 0.5614, 0.3284, 0.7545], ["O", 0.674, 0.7415, 0.6721], ["Si", 0.4859, 0.7903, 0.8359], ["O", 0.8365, 0.6236, 0.7092], ["O", 0.1786, 0.4267, 0.907], ["Si", 0.6591, 0.8159, 0.6307], ["O", 0.7576, 0.1804, 0.5645], ["O", 0.0341, 0.7303, 0.9634], ["O", 0.3885, 0.1809, 0.5455], ["Si", 0.3879, 0.2222, 0.6714], ["O", 0.9815, 0.93, 0.4619], ["O", 0.0088, 0.9084, 0.6029], ["Si", 0.1768, 0.9087, 0.7598], ["O", 0.4566, 0.7028, 0.7979], ["B", 0.0095, 0.0305, 0.603], ["O", 0.4249, 0.9171, 0.8256], ["O", 0.3718, 0.3693, 0.9889], ["Si", 0.4863, 0.6485, 0.9117], ["O", 0.6201, 0.1175, 0.4349], ["O", 0.0378, 0.7012, 0.7608], ["B", 0.6666, 0.123, 0.5844], ["O", 0.2573, 0.1547, 0.6719], ["O", 0.6366, 0.2911, 0.8308], ["O", 0.7841, 0.8562, 0.6085], ["Si", 0.9478, 0.5603, 0.6876], ["O", 0.6087, 0.5293, 0.488], ["O", 0.5481, 0.558, 0.5625], ["O", 0.7731, 0.5323, 0.9427], ["O", 0.1852, 0.5601, 0.803], ["O", 0.388, 0.3364, 0.7014], ["O", 0.8295, 0.0536, 0.5024], ["Si", 0.7583, 0.9809, 0.7391], ["O", 0.0315, 0.1213, 0.8098], ["O", 0.1889, 0.8028, 0.7252], ["O", 0.6355, 0.1954, 0.9039], ["O", 0.8208, 0.7107, 0.8914], ["O", 0.127, 0.6216, 0.4442], ["O", 0.5756, 0.9295, 0.6419], ["Si", 0.9052, 0.8272, 0.5821], ["O", 0.0455, 0.0887, 0.6375], ["O", 0.7642, 0.8336, 0.4653], ["O", 0.2922, 0.2139, 0.9143], ["O", 0.0801, 0.218, 0.8829], ["Si", 0.5784, 0.1072, 0.9379], ["O", 0.1906, 0.906, 0.945], ["O", 0.8134, 0.8524, 0.7247], ["O", 0.9496, 0.6913, 0.5856], ["Si", 0.9168, 0.7902, 0.8653], ["O", 0.7412, 0.3373, 0.4545], ["O", 0.9181, 0.3081, 0.8381], ["O", 0.5918, 0.7281, 0.5989], ["O", 0.8619, 0.8724, 0.9864], ["Si", 0.4117, 0.3728, 0.4808], ["O", 0.3802, 0.8666, 0.9926], ["Si", 0.7076, 0.9274, 0.8252], ["Si", 0.6, 0.1762, 0.8566], ["Si", 0.9925, 0.1002, 0.7629], ["Si", 0.412, 0.8424, 0.4894], ["O", 0.6603, 0.1381, 0.6257], ["Si", 0.875, 0.1454, 0.5381], ["Si", 0.9094, 0.4044, 0.5202], ["O", 0.0563, 0.9792, 0.7469], ["O", 0.151, 0.3256, 0.8163], ["Si", 0.4428, 0.0428, 0.5566], ["O", 0.6477, 0.6919, 0.7504], ["O", 0.6143, 0.6364, 0.4217], ["O", 0.204, 0.5544, 0.9722], ["O", 0.5457, 0.1995, 0.974], ["O", 0.4544, 0.0466, 0.9192], ["O", 0.4354, 0.7454, 0.8793], ["O", 0.2996, 0.2842, 0.4717], ["Si", 0.6034, 0.0587, 0.6627], ["O", 0.1307, 0.1153, 0.4414], ["O", 0.8451, 0.8894, 0.8377], ["Si", 0.6365, 0.3802, 0.7927], ["O", 0.3797, 0.5504, 0.9172], ["O", 0.3851, 0.4891, 0.5102], ["O", 0.8917, 0.3649, 0.9828], ["O", 0.9733, 0.0891, 0.5686], ["O", 0.489, 0.1246, 0.6826], ["O", 0.1618, 0.408, 0.7396], ["O", 0.5874, 0.0521, 0.5623], ["O", 0.7764, 0.4012, 0.7836], ["Si", 0.8902, 0.5624, 0.5947], ["Si", 0.0589, 0.3396, 0.7137], ["O", 0.0905, 0.3118, 0.6665], ["O", 0.6069, 0.5919, 0.8928], ["O", 0.6752, 0.9456, 0.7775], ["O", 0.4084, 0.2694, 0.6247], ["O", 0.3507, 0.3937, 0.7813], ["O", 0.4426, 0.4345, 0.4368], ["O", 0.4677, 0.5424, 0.7349], ["O", 0.6944, 0.0415, 0.7004], ["B", 0.0999, 0.7153, 0.725], ["Si", 0.1093, 0.7957, 0.9269], ["O", 0.4896, 0.9183, 0.4559], ["Si", 0.2902, 0.9636, 0.8183], ["O", 0.9507, 0.4705, 0.5618], ["O", 0.965, 0.5089, 0.8001], ["O", 0.7641, 0.4091, 0.5253], ["Si", 0.1631, 0.2828, 0.9163], ["O", 0.6281, 0.8148, 0.8409], ["O", 0.9409, 0.262, 0.5184], ["O", 0.1868, 0.8604, 0.8079]]}, "structure_after_r2scan": {"lattice_angstrom": [[11.106, 0.0, 0.0], [0.0, 11.106, 0.0], [0.0, 0.0, 32.916]], "sites_fractional": [["Si", 0.0324, 0.0142, 0.424], ["Ge", 0.2335, 0.2298, 0.424], ["Si", 0.0228, 0.5199, 0.4339], ["Ge", 0.227, 0.735, 0.4227], ["Si", 0.5298, 0.0085, 0.4192], ["Ge", 0.7132, 0.2341, 0.4133], ["Si", 0.522, 0.5256, 0.4084], ["Ge", 0.7294, 0.7495, 0.4176], ["Si", 0.1163, 0.3775, 0.3864], ["Ge", 0.3789, 0.12, 0.3824], ["Si", 0.1209, 0.8755, 0.3794], ["Ge", 0.3706, 0.6344, 0.3769], ["Si", 0.6188, 0.377, 0.3701], ["Ge", 0.8838, 0.1251, 0.3843], ["Si", 0.6247, 0.8812, 0.3735], ["Ge", 0.8852, 0.6231, 0.3866], ["Si", 0.0022, 0.2527, 0.3399], ["Ge", 0.2494, 0.9988, 0.3379], ["Si", 0.0, 0.7479, 0.3388], ["Ge", 0.2419, 0.4972, 0.339], ["Si", 0.4944, 0.245, 0.3356], ["Ge", 0.7565, 0.007, 0.3367], ["Si", 0.5003, 0.7532, 0.3355], ["Ge", 0.7577, 0.5054, 0.3373], ["Si", 0.1223, 0.125, 0.2952], ["Ge", 0.3778, 0.375, 0.2952], ["Si", 0.1223, 0.625, 0.2952], ["Ge", 0.3778, 0.875, 0.2952], ["Si", 0.6223, 0.125, 0.2952], ["Ge", 0.8778, 0.375, 0.2952], ["Si", 0.6223, 0.625, 0.2952], ["Ge", 0.8778, 0.875, 0.2952], ["Si", 0.0027, 0.0, 0.2531], ["Ge", 0.2472, 0.25, 0.2531], ["Si", 0.0027, 0.5, 0.2531], ["Ge", 0.2472, 0.75, 0.2531], ["Si", 0.5027, 0.0, 0.2531], ["Ge", 0.7472, 0.25, 0.2531], ["Si", 0.5027, 0.5, 0.2531], ["Ge", 0.7472, 0.75, 0.2531], ["Si", 0.1223, 0.375, 0.2109], ["Ge", 0.3778, 0.125, 0.2109], ["Si", 0.1223, 0.875, 0.2109], ["Ge", 0.3778, 0.625, 0.2109], ["Si", 0.6223, 0.375, 0.2109], ["Ge", 0.8778, 0.125, 0.2109], ["Si", 0.6223, 0.875, 0.2109], ["Ge", 0.8778, 0.625, 0.2109], ["Si", 0.0027, 0.25, 0.1687], ["Ge", 0.2472, 0.0, 0.1687], ["Si", 0.0027, 0.75, 0.1687], ["Ge", 0.2472, 0.5, 0.1687], ["Si", 0.5027, 0.25, 0.1687], ["Ge", 0.7472, 0.0, 0.1687], ["Si", 0.5027, 0.75, 0.1687], ["Ge", 0.7472, 0.5, 0.1687], ["Si", 0.1223, 0.125, 0.1265], ["Ge", 0.3778, 0.375, 0.1265], ["Si", 0.1223, 0.625, 0.1265], ["Ge", 0.3778, 0.875, 0.1265], ["Si", 0.6223, 0.125, 0.1265], ["Ge", 0.8778, 0.375, 0.1265], ["Si", 0.6223, 0.625, 0.1265], ["Ge", 0.8778, 0.875, 0.1265], ["Si", 0.0017, 0.005, 0.0834], ["Ge", 0.2479, 0.2406, 0.0852], ["Si", 0.001, 0.5035, 0.0852], ["Ge", 0.2484, 0.746, 0.0848], ["Si", 0.4986, 0.9993, 0.0827], ["Ge", 0.7524, 0.2476, 0.0813], ["Si", 0.512, 0.4993, 0.0851], ["Ge", 0.7467, 0.7446, 0.0839], ["Si", 0.1214, 0.3718, 0.0477], ["Ge", 0.3646, 0.1146, 0.0382], ["Si", 0.1125, 0.8669, 0.0447], ["Ge", 0.3904, 0.6261, 0.045], ["Si", 0.6256, 0.3768, 0.0398], ["Ge", 0.8887, 0.1292, 0.0353], ["Si", 0.6178, 0.867, 0.0424], ["Ge", 0.8775, 0.6212, 0.0402], ["Si", 0.0065, 0.2814, 0.9968], ["Ge", 0.2505, 0.9458, 0.995], ["Si", 0.9667, 0.7779, 0.0025], ["Ge", 0.2742, 0.4747, 0.0123], ["Si", 0.4721, 0.2716, 0.0059], ["Ge", 0.7548, 0.9797, 0.0017], ["Si", 0.4837, 0.7614, 0.9986], ["Ge", 0.7837, 0.4756, 0.9932], ["O", 0.0095, 0.7014, 0.8367], ["Si", 0.4965, 0.5786, 0.5167], ["Si", 0.0615, 0.6176, 0.8015], ["Si", 0.8613, 0.9146, 0.4887], ["O", 0.4619, 0.1708, 0.8521], ["O", 0.0738, 0.6442, 0.69], ["O", 0.5279, 0.6977, 0.9564], ["Si", 0.2176, 0.4174, 0.7863], ["Si", 0.6586, 0.3927, 0.4906], ["O", 0.8622, 0.0712, 0.7543], ["O", 0.0352, 0.2138, 0.7351], ["O", 0.2939, 0.0062, 0.7683], ["O", 0.5364, 0.3122, 0.4959], ["O", 0.4719, 0.7176, 0.5046], ["Si", 0.7594, 0.5771, 0.8967], ["Si", 0.747, 0.7244, 0.7122], ["Si", 0.3388, 0.1892, 0.5908], ["O", 0.186, 0.679, 0.9068], ["O", 0.6746, 0.0074, 0.9551], ["B", 0.6299, 0.6168, 0.5839], ["O", 0.9591, 0.4316, 0.7102], ["O", 0.9636, 0.4717, 0.477], ["Si", 0.8706, 0.4257, 0.8219], ["O", 0.7419, 0.5713, 0.592], ["O", 0.9291, 0.5243, 0.6387], ["O", 0.8084, 0.4877, 0.8611], ["O", 0.8865, 0.8509, 0.532], ["O", 0.6771, 0.0532, 0.8422], ["Si", 0.4451, 0.3948, 0.7415], ["Si", 0.0538, 0.2353, 0.8353], ["O", 0.1011, 0.2548, 0.9596], ["Si", 0.2387, 0.5504, 0.9236], ["O", 0.3991, 0.933, 0.5264], ["Si", 0.1483, 0.1944, 0.6426], ["O", 0.0171, 0.8501, 0.8948], ["Si", 0.5455, 0.6134, 0.7691], ["Si", 0.3687, 0.1156, 0.8853], ["O", 0.1995, 0.2254, 0.5971], ["O", 0.5943, 0.5134, 0.8012], ["O", 0.2821, 0.8074, 0.4677], ["O", 0.2713, 0.0432, 0.8567], ["O", 0.3691, 0.0437, 0.5985], ["O", 0.5704, 0.3274, 0.7536], ["O", 0.683, 0.7373, 0.6687], ["Si", 0.4939, 0.7868, 0.8355], ["O", 0.8421, 0.6194, 0.7076], ["O", 0.1813, 0.4243, 0.9059], ["Si", 0.6602, 0.8148, 0.6283], ["O", 0.7544, 0.1795, 0.562], ["O", 0.0357, 0.7282, 0.963], ["O", 0.3927, 0.1805, 0.5446], ["Si", 0.3933, 0.2185, 0.6706], ["O", 0.9817, 0.9275, 0.4603], ["O", 0.0071, 0.9115, 0.6011], ["Si", 0.1876, 0.9044, 0.7578], ["O", 0.4643, 0.701, 0.797], ["B", 0.009, 0.0337, 0.6014], ["O", 0.4308, 0.9129, 0.8259], ["O", 0.3732, 0.3665, 0.9882], ["Si", 0.4936, 0.6421, 0.9116], ["O", 0.6197, 0.1154, 0.4345], ["O", 0.0487, 0.6892, 0.7594], ["B", 0.6668, 0.1189, 0.5825], ["O", 0.2627, 0.1508, 0.6703], ["O", 0.6443, 0.2912, 0.8302], ["O", 0.7814, 0.8628, 0.6057], ["Si", 0.9536, 0.5568, 0.6857], ["O", 0.6057, 0.5296, 0.4878], ["O", 0.5461, 0.5549, 0.562], ["O", 0.7817, 0.5335, 0.9429], ["O", 0.1948, 0.554, 0.8037], ["O", 0.3938, 0.3309, 0.7014], ["O", 0.8319, 0.0549, 0.5003], ["Si", 0.7665, 0.9763, 0.7368], ["O", 0.0409, 0.1144, 0.8081], ["O", 0.1975, 0.796, 0.7242], ["O", 0.6445, 0.1891, 0.9026], ["O", 0.8268, 0.7051, 0.8888], ["O", 0.1268, 0.6202, 0.4431], ["O", 0.5751, 0.9251, 0.6417], ["Si", 0.9034, 0.8302, 0.5803], ["O", 0.0486, 0.0915, 0.6357], ["O", 0.7626, 0.8349, 0.464], ["O", 0.2966, 0.2135, 0.9127], ["O", 0.0844, 0.213, 0.8824], ["Si", 0.5821, 0.1057, 0.9371], ["O", 0.1891, 0.9065, 0.9454], ["O", 0.8198, 0.8475, 0.7222], ["O", 0.9434, 0.6936, 0.5856], ["Si", 0.9235, 0.7864, 0.8637], ["O", 0.7373, 0.3383, 0.4537], ["O", 0.9241, 0.2985, 0.8359], ["O", 0.5923, 0.7275, 0.5967], ["O", 0.8637, 0.8696, 0.9864], ["Si", 0.4087, 0.3726, 0.4801], ["O", 0.3837, 0.8605, 0.9877], ["Si", 0.7157, 0.9254, 0.8234], ["Si", 0.608, 0.1745, 0.8554], ["Si", 0.0028, 0.0957, 0.7609], ["Si", 0.41, 0.8412, 0.4882], ["O", 0.6633, 0.1322, 0.6238], ["Si", 0.8738, 0.1474, 0.5361], ["Si", 0.9066, 0.407, 0.5181], ["O", 0.0695, 0.9772, 0.744], ["O", 0.1589, 0.3184, 0.816], ["Si", 0.4428, 0.0405, 0.5551], ["O", 0.651, 0.6894, 0.7471], ["O", 0.611, 0.636, 0.4221], ["O", 0.2073, 0.5507, 0.9713], ["O", 0.5478, 0.2025, 0.9715], ["O", 0.4585, 0.046, 0.9176], ["O", 0.4467, 0.7411, 0.8791], ["O", 0.2972, 0.2833, 0.4712], ["Si", 0.6077, 0.0545, 0.6614], ["O", 0.129, 0.1133, 0.4406], ["O", 0.8525, 0.8863, 0.836], ["Si", 0.6455, 0.3794, 0.7918], ["O", 0.3837, 0.5471, 0.9162], ["O", 0.3818, 0.488, 0.51], ["O", 0.8956, 0.3637, 0.9818], ["O", 0.9706, 0.0941, 0.5678], ["O", 0.4947, 0.1214, 0.6817], ["O", 0.1688, 0.4059, 0.7399], ["O", 0.5875, 0.0468, 0.5609], ["O", 0.7855, 0.3992, 0.7829], ["Si", 0.8882, 0.5621, 0.5936], ["Si", 0.0675, 0.3382, 0.7132], ["O", 0.1014, 0.3121, 0.6661], ["O", 0.6137, 0.5843, 0.8924], ["O", 0.6846, 0.9419, 0.7755], ["O", 0.4143, 0.2671, 0.6241], ["O", 0.3588, 0.3863, 0.7813], ["O", 0.4403, 0.4353, 0.4366], ["O", 0.4703, 0.5385, 0.7347], ["O", 0.7016, 0.0375, 0.6983], ["B", 0.1085, 0.7085, 0.7235], ["Si", 0.1122, 0.7935, 0.9269], ["O", 0.4901, 0.9171, 0.4555], ["Si", 0.2981, 0.9612, 0.8166], ["O", 0.9484, 0.474, 0.5597], ["O", 0.9753, 0.5022, 0.8013], ["O", 0.7616, 0.4099, 0.5243], ["Si", 0.1664, 0.2804, 0.9157], ["O", 0.6358, 0.8136, 0.8394], ["O", 0.9389, 0.2648, 0.5167], ["O", 0.1935, 0.8593, 0.8063]]}, "definitions": "The barrier for holes is the channel's valence edge less the insulator's, and that for electrons is the insulator's conduction edge less the channel's. By our own rule, the glass's valence edge passes over one filled level for every 20 anions, which in oxides usually puts it 0.2 to 0.7 eV under the highest, and with nitrogen can put it further. Its conduction edge passes over up to as many empty levels that are spread over fewer than ten atoms.", "run_times": ["r²SCAN and HSE06 on the channel's crystal in our DFT code (8 atoms): 40 s on 16 vCPUs (AMD EPYC).", "melt, quench and vibrations of the glass with PET-MAD, 6 runs (118 atoms): 2,269 to 2,342 s each on 4 vCPUs (AMD EPYC).", "r²SCAN relaxation of the glass in our DFT code, 6 runs (118 atoms): 123 to 298 s each on 16 vCPUs (AMD EPYC).", "levels of the glass in our DFT code, once with HSE06 and twice with dielectric-dependent PBE0, 6 runs (118 atoms): 240 to 403 s each on 16 vCPUs (AMD EPYC, Intel Xeon).", "melt and quench of the insulator on the channel with PET-MAD, 10 runs (234 atoms): 546 to 1,451 s each on 16 vCPUs (AMD EPYC, Intel Xeon).", "r²SCAN relaxation of the stack in our DFT code, 10 runs (234 atoms): 187 to 462 s each on 16 vCPUs (AMD EPYC, Intel Xeon)."]}